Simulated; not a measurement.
{"formula": "LiPaSnS4", "space_group": "Imma", "property": "relaxed structure and formation energy", "method": {"name": "r²SCAN+rVV10", "program": "dft", "known_error": "On compounds of Pa to Cm in our tests, with or without rVV10, it missed over 50 measured formation enthalpies by 0.07 to 0.08 eV per atom and 147 volumes by 2.2% on average. Its competing phases and elements may have used any of our builds. Put on one zero, their energies agreed within 0.13 meV per atom in nine of ten, but about one magnetic run in fifty ended in another state."}, "notes": ["The values with spin–orbit coupling rest on a further run, with no atom moved. All the others leave it out. With Pa to Cm we haven't tested the coupling's effect on the formation energy against measurement, and it can differ much between functionals and between programs.", "The hull is built from a list of measured and predicted phases of these elements, in the same method. Most of those were relaxed by a learned potential and then loosely by DFT, which in a few left the potential's cell as it was.", "In our tests the cohesive energies of Th to Cm missed by up to 1 eV per atom.", "A label such as S1 counts that element's sites, in the structure's order.", "Our list of phases has no other structure of this formula, so none was compared.", "Few compounds of Pa have been made, so a missing competing phase is likelier than usual.", "Protactinium has no stable isotope, so this crystal is radioactive.", "With spin–orbit coupling a gap in r²SCAN+rVV10 is usually too narrow, so it needn't be nearer the real one than the gap without."], "caution": "Some of these results are doubtful; see the notes after them.", "structure": {"cell": {"a": 7.733, "b": 8.077, "c": 11.587}, "sites": [["Li", "4e", 0, 0.25, 0.6416], ["Pa", "4a", 0, 0, 0], ["Sn", "4c", 0.25, 0.25, 0.25], ["S", "8h", 0, 0.0027, 0.7775], ["S", "8i", 0.232, 0.25, 0.0049]], "relaxed_in": "r²SCAN+rVV10", "before_relaxation": {"source": "a calculated one from the Alexandria database", "space_group": "Imma", "cell": {"a": 7.914, "b": 8.145, "c": 11.634}, "sites": [["Li", "4e", 0, 0.25, 0.6446], ["Pa", "4a", 0, 0, 0], ["Sn", "4c", 0.25, 0.25, 0.25], ["S", "8h", 0, 0.0009, 0.7777], ["S", "8i", 0.2258, 0.25, 0.0031]]}}, "values": {"formation_energy_eV_per_atom": -1.317, "energy_above_hull_meV_per_atom": 67, "cohesive_energy_eV_per_atom": 4.78, "band_gap_eV": 0.7, "gap_is_direct": false, "least_direct_gap_eV": 0.72, "density_g_per_cm3": 4.45, "volume_Å3_per_atom": 25.85, "magnetic_order": "none", "formation_energy_with_spin_orbit_eV_per_atom": -1.323, "band_gap_with_spin_orbit_eV": 0.52, "least_direct_gap_with_spin_orbit_eV": 0.54, "dimensions_of_bonding": 3, "is_polar": false, "nearest_neighbours_Å": {"Li–S": 2.54, "Pa–S": 2.58, "Sn–S": 2.83}, "neighbours": {"Li": "4 S (2 at 2.54 and 2 at 2.68 Å) [LiS₄ tetrahedron, angles 101 to 113°]", "Pa": "6 S (2 at 2.58 and 4 at 2.70 Å) [PaS₆ octahedron, angles 83 to 97°]", "Sn": "6 S (4 at 2.83 and 2 at 2.84 Å) [SnS₆ octahedron, angles 82 to 98°]", "S1": "1 Li at 2.54 Å, 1 Pa at 2.58 Å and 2 Sn at 2.83 Å", "S2": "1 Li at 2.68 Å, 2 Pa at 2.70 Å and 1 Sn at 2.84 Å"}, "shortest_distances_of_other_pairs_Å": {"Sn–Sn": 3.87}, "lowest_mixture_of_other_formulas": [{"formula": "Li3PaS4", "space_group": "P2/c", "share_of_atoms": 0.381, "formation_energy_eV_per_atom": -1.688, "structure_is_from": "Alexandria"}, {"formula": "Pa2S5", "space_group": "C2/c", "share_of_atoms": 0.333, "formation_energy_eV_per_atom": -1.776, "structure_is_from": "Alexandria"}, {"formula": "SnS", "space_group": "Pnma", "share_of_atoms": 0.286, "formation_energy_eV_per_atom": -0.522, "structure_is_from": "the Materials Project"}], "energy_above_that_mixture_meV_per_atom": 67}, "notes_on_the_results": {"notes": ["DFT reaches this structure both by itself and after a learned potential has taken the relaxation's first steps. No distortion of lower symmetry was looked for, except any that an order of spins or orbitals brings, so the crystal may be unstable against one.", "With a gap as narrow as this crystal's, r²SCAN+rVV10 can put the wrong valley lowest, as it does in Ge.", "Through its 4 S, Li shares corners with 6 Pa and 6 Sn. Through its 6 S, Pa shares edges with 2 Pa and 4 Sn, and corners with 6 Li. Through its 6 S, Sn shares edges with 4 Pa and 2 Sn, and corners with 6 Li.", "The formation energy is relative to bcc Li, tetragonal Pa, grey Sn and orthorhombic S₈.", "No moments survive from a start with parallel spins.", "The band gap is indirect, from the zone-boundary point k = (0, 0, 1) to Γ. The least direct gap lies at the zone-boundary point k = (0, 0, 1). Here k is in the reciprocal axes of the conventional cell.", "Spin–orbit coupling changes the gap by at most a third, and on average narrows the direct gaps by under a third of the least one, so the bands are taken not to be inverted by it.", "At its size, the gap in r²SCAN+rVV10 is typically 20 to 40% too narrow, by our tests, and can be under half the real one."]}, "run_times": {"relaxation_and_ground_state": ["The learned potential PET-MAD, first guess at the structure, which DFT may not use (14 atoms): 12 s on 4 vCPUs (Intel Xeon).", "r²SCAN+rVV10 single point, 4 runs (14 atoms): from 18 s to 22 s (both of those: 3×3×3 k-mesh, spin-polarised) on 4 vCPUs (Intel Xeon), summing to 81 s.", "r²SCAN+rVV10 single point, 2 runs (14 atoms, 128 k-points): 7 to 8 s each on 16 vCPUs.", "r²SCAN+rVV10 relaxation, 2 runs (14 atoms): 10 s (3×3×3 k-mesh, 5 steps) and 13 s (72 k-points, 7 steps) on 16 vCPUs (Intel Xeon).", "r²SCAN+rVV10 single point with band energies, 2 runs (14 atoms, 72 k-points): 8 s (bands at 38 k-points) and 21 s (bands at 93 k-points) on 16 vCPUs (Intel Xeon).", "r²SCAN+rVV10 single point with band energies (14 atoms, 72 k-points, bands at 7 k-points): 22 s on 4 vCPUs (Intel Xeon).", "r²SCAN+rVV10+SOC single point with band energies, 2 runs (14 atoms, 45 k-points): 11 s (with a search for the band edges over many further k-points) and 12 s (bands at 9 k-points) on 16 vCPUs (Intel Xeon).", "Together these used 32 vCPU-minutes."]}}